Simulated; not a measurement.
{"formula": "Cd2UOsO8", "space_group": "Cmmm", "property": "refractive index and optical absorption", "method": {"name": "r²SCAN by independent particles, moved to HSE06's gap, without excitons, local fields, phonons or spin–orbit coupling", "program": "dft", "known_error": "In our tests on 54 crystals with direct gaps over 1.2 eV, it missed the refractive index measured below the gap by 3% on average, while Abbe numbers were about a quarter too high, and absorption near the edge was often only half the measured."}, "notes": ["The onsets share the error of HSE06's gap. In our three tests on gaps that end in an empty f level, HSE06 without spin–orbit coupling lay 0 to 1.1 eV above the measured optical gap.", "Coordinates of k are in the reciprocal axes of the conventional cell.", "The remaining notes are on the crystal's structure and ground state.", "Where empty 5f levels set the gap, that in r²SCAN can be far narrower than a hybrid functional's, and we haven't tested it against measurement."], "caution": "Some of these results are doubtful; see the notes after them.", "structure": {"cell": {"a": 6.977, "b": 7.096, "c": 6.494}, "sites": [["Cd", "4k", 0, 0, 0.2582], ["U", "2b", 0.5, 0, 0], ["Os", "2c", 0.5, 0, 0.5], ["O", "4g", 0.2196, 0, 0], ["O", "4h", 0.2448, 0, 0.5], ["O", "8n", 0, 0.3141, 0.2669]], "relaxed_in": "r²SCAN", "starting_structure": "a calculated one from the Alexandria database"}, "values": {"refractive_index_at_long_wavelengths": 2.43, "electronic_permittivity": 5.9, "refractive_index_at_589_nm": 2.5, "refractive_index_at_589_nm_by_polarisation": {"along a": 2.61, "along b": 2.09, "along c": 2.76}, "birefringence_at_long_wavelengths": 0.473, "birefringence_at_589_nm": 0.667, "abbe_number": null, "onset_of_direct_absorption_at_1_per_μm_eV": 1.65, "onset_above_band_gap_eV": 0.27, "onset_of_direct_absorption_at_10_per_μm_eV": 2.91, "direct_absorption_at_589_nm_per_μm": 3.6, "efficiency_of_an_ideal_solar_cell_0.5_μm_thick_by_direct_absorption_percent": 22.3}, "ground_state": {"method": "r²SCAN", "program": "dft", "energy_above_hull_meV_per_atom": 45, "magnetic_order": "none"}, "notes_on_the_results": {"notes": ["Every transition is moved up by 1.07 eV, which makes the least direct gap 1.55 eV, as in HSE06. The band gap in HSE06 is 1.39 eV, and without phonons nothing is absorbed between the two.", "The transition across r²SCAN's least direct gap, at a point near k = (0.54, 0, 0.5), is forbidden or nearly so: its Kane energy 2|p|²/m is under 0.01 eV. The first transition at that point whose mean Kane energy is 1 eV or more lies 2.77 eV higher.", "Some polarisation reaches 1 per μm at 1.65 eV, and at 1.84 eV all of them do, a spread of 0.19 eV. By axis, it is first reached at 1.66 eV along a, 1.65 eV along b and 1.84 eV along c.", "Up to 9 eV, the mean ε₂, smoothed by 0.1 eV, has 6 peaks, of which the lowest in energy and the most prominent are 1.0 at 2.0 eV, 8.5 at 3.9 eV, 6.9 at 4.4 eV and 6.0 at 7.7 eV.", "Light of 589 nm lies above the direct gap, so the index there is the real part of a complex one, which we haven't tested and which can change fast with the wavelength. The mean index rises by 0.1692 from 656 to 486 nm, for an Abbe number of 8.9, which doesn't count, since the crystal absorbs at or near those wavelengths.", "Sunlight (AM1.5G) offers 33.4 mA/cm² above the band gap of 1.39 eV, of which a film 500 nm thick on a mirror, with no reflection at its front, absorbs 22.4 by direct transitions. With only the radiative loss of a perfect absorber with that gap, a film's efficiency would be 22.3%. That is as uncertain as the absorption near the edge.", "The shift exceeds the gap that it corrects, so the strength of the absorption near the edge is uncertain. With an empty 5f shell, the real absorption can begin far under HSE06's gap. UO₃'s begins about 1 eV under it (Wei et al., Chem. Sci. 16, 6744, 2025), and uranyl salts absorb from 2.5 eV (Skrodzki et al., Sci. Rep. 8, 11629, 2018), though our HSE06 gives UO₂F₂ a gap of 5.0 eV. If p, d or f levels of uranium and Os form a band edge, spin–orbit coupling mixes them, which can brighten a weak or forbidden transition, though not one that parity forbids, and can shrink the spread between polarisations. r²SCAN misplaces the f levels of uranium, so the transitions from or to them are unreliable.", "Spin–orbit coupling, which is left out, widens the band gap by 0.05 eV, but hardly changes the least direct one."]}, "run_times": {"this_property": ["HSE06 single point with band energies (12 atoms, 108 k-points, bands at 6 k-points): 2.0 min on 16 vCPUs (Intel Xeon).", "r²SCAN single point with independent-particle optics (12 atoms, 192 k-points, 48-point k-mesh for the optics, 112 bands, k·p interpolation between the k-points): 87 s on 4 vCPUs (Intel Xeon).", "r²SCAN single point with independent-particle optics (12 atoms, 192 k-points, 1 k-point for the optics, 32 empty bands): 26 s on 4 vCPUs (Intel Xeon).", "Together these used 39 vCPU-minutes."]}}